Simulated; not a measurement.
{"formula": "Ca4LaS5", "space_group": "I4/mmm", "property": "relaxed structure and formation energy", "method": {"name": "r²SCAN", "program": "dft", "known_error": "On compounds other than oxides and halides in our tests, it missed measured formation enthalpies by 0.06 eV per atom and volumes by 1.6% on average. Its competing phases and elements may have used one too. Put on one zero, their energies agreed within 0.13 meV per atom in nine of ten, but about one magnetic run in fifty ended in another state."}, "notes": ["A learned potential took the relaxation's first steps, and DFT finished it. No distortion of lower symmetry was looked for, except any that an order of spins or orbitals brings, so the crystal may be unstable against one.", "The hull is built from a list of measured and predicted phases of these elements, in the same method. Most of those were relaxed by a learned potential and then loosely by DFT, which in a few left the potential's cell as it was.", "The states at the Fermi level are averaged over about 0.1 eV.", "A label such as Ca1 counts that element's sites, in the structure's order.", "The formation energy is relative to fcc Ca, double hcp La and orthorhombic S₈.", "Our list of phases has no other structure of this formula, so none was compared."], "structure": {"cell": {"a": 4.061, "c": 28.744}, "sites": [["Ca", "4e", 0, 0, 0.201], ["Ca", "4e", 0, 0, 0.3981], ["La", "2a", 0, 0, 0], ["S", "2b", 0, 0, 0.5], ["S", "4e", 0, 0, 0.1022], ["S", "4e", 0, 0, 0.2996]], "relaxed_in": "r²SCAN", "before_relaxation": {"source": "a calculated one from the Alexandria database", "space_group": "I4/mmm", "cell": {"a": 4.069, "c": 28.807}, "sites": [["Ca", "4e", 0, 0, 0.2008], ["Ca", "4e", 0, 0, 0.3982], ["La", "2a", 0, 0, 0], ["S", "2b", 0, 0, 0.5], ["S", "4e", 0, 0, 0.1019], ["S", "4e", 0, 0, 0.2997]]}}, "values": {"formation_energy_eV_per_atom": -2.427, "energy_above_hull_meV_per_atom": 28, "cohesive_energy_eV_per_atom": 5.13, "band_gap_eV": 0.0, "states_at_fermi_level_per_eV_per_atom": 0.16, "unenhanced_sommerfeld_coefficient_mJ_per_K2_per_mol_of_atoms": 0.37, "density_g_per_cm3": 3.22, "volume_Å3_per_atom": 23.7, "magnetic_order": "none", "dimensions_of_bonding": 3, "is_polar": false, "nearest_neighbours_Å": {"Ca–S": 2.83, "La–S": 2.87}, "neighbours": {"Ca1": "6 S (2 at 2.84 and 4 at 2.87 Å) [CaS₆ octahedron]", "Ca2": "6 S (1 at 2.83, 4 at 2.87 and 1 at 2.93 Å) [CaS₆ octahedron]", "La": "6 S (4 at 2.87 and 2 at 2.94 Å) [LaS₆ octahedron]", "S1": "4 La at 2.87 Å and 2 Ca at 2.93 Å", "S2": "5 Ca (1 at 2.84 and 4 at 2.87 Å) and 1 La at 2.94 Å", "S3": "6 Ca (1 at 2.83, 1 at 2.84 and 4 at 2.87 Å)"}, "lowest_mixture_of_other_formulas": [{"formula": "CaS", "space_group": "Fm-3m", "share_of_atoms": 0.8, "formation_energy_eV_per_atom": -2.461, "structure_is_from": "the Materials Project"}, {"formula": "LaS", "space_group": "Fm-3m", "share_of_atoms": 0.2, "formation_energy_eV_per_atom": -2.435, "structure_is_from": "the Materials Project"}], "energy_above_that_mixture_meV_per_atom": 28}, "notes_on_the_results": {"notes": ["Through its 6 S, Ca1 shares edges with 12 Ca, and corners with 5 Ca (Ca–S–Ca 179 to 180°) and 1 La. Through its 6 S, Ca2 shares edges with 8 Ca and 4 La, and corners with 6 Ca (Ca–S–Ca 180°). Through its 6 S, La shares edges with 8 Ca and 4 La, and corners with 2 Ca and 4 La (La–S–La 180°).", "The relaxed crystal is itself among the listed phases, one from Alexandria.", "No lower state came from starting with parallel or opposed spins."]}, "run_times": {"relaxation_and_ground_state": ["The learned potential PET-MAD, first guess at the structure, which DFT may not use (10 atoms): 14 s on 4 vCPUs (AMD EPYC).", "r²SCAN single point, 7 runs (10 atoms): from 6 s (200 k-points, light settings) to 11 s (144 k-points, spin-polarised, light settings) on 4 vCPUs (AMD EPYC), summing to 60 s.", "r²SCAN single point, 3 runs (20 atoms, spin-polarised, light settings): from 7 s to 15 s (both of those: 72 k-points) on 16 vCPUs (AMD EPYC), summing to 30 s.", "r²SCAN relaxation (10 atoms, 243 k-points, 4 steps): 5 s on 16 vCPUs (AMD EPYC).", "r²SCAN single point with band energies (10 atoms, 200 k-points, bands at 106 k-points): 10 s on 16 vCPUs (AMD EPYC).", "Together these used 17 vCPU-minutes."]}}